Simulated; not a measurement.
{"molecule": "CCl2I", "what": "The cross section and rate for the ionisation of dichloroiodomethyl radical by electrons, with its polarisability, in the gas", "formula": "CCl2I", "about": "Each species is calculated as one molecule in vacuum, in its lowest form found. Molecules are chosen to fill series, and some have never been made.", "series": ["The ions of MCl2I, in the gas", "The ions of CIX2, in the gas", "The ions of CCl2X, in the gas", "The ions of CClₙI, in the gas", "The ions of CCl₃₋ₙIₙ, in the gas", "The ions of CCl2Iₙ, in the gas"], "method": {"structure": "The lowest form found of the neutral, a doublet, from starts that the learned potential OrbMol-v2 proposed. It was relaxed in ωB97X-D3(BJ), in PySCF.", "cross_section": "The binary-encounter-Bethe (BEB) model of Kim and Rudd (Phys. Rev. A 50, 3954), a formula with no fitted constant, on the binding and kinetic energies of Hartree–Fock orbitals from PySCF 2.15.1. Those are in def2-TZVP. The level with the largest share (85%) of the orbital that ωB97X-D3(BJ)'s ion lacks is moved to ωB97M-V's vertical ionisation energy, as is any that lies above that, and the others keep Hartree–Fock's energies, which are often too deep. The rates depend strongly on those levels, so they're rougher than the peak. It's the total over all the ions that a collision gives, but leaves out excitation followed by autoionisation. Orbitals of like energies are listed together. Atoms beyond Ne have that basis uncontracted, and SBKJC core potentials, after Huo and Kim (Chem. Phys. Lett. 319, 576). Ionisation from those cores is left out.", "on_G₀W₀'s_levels": "The same sum, on ωB97X-D3(BJ)'s orbitals in that basis, with their binding energies from PySCF's G₀W₀ (density-fitted, by analytic continuation), and with no level moved. Each estimates a band of the photoelectron spectrum, without spin–orbit coupling, though beyond about 20 eV a real band often breaks up into satellites. Levels that DFT puts deeper than 40 eV only keep DFT's energies, and are marked so. A level's make-up is Löwdin's, in the free atoms' orbitals. Each spin has levels of its own, which only roughly stand for the ion's multiplets.", "dipole_and_polarisability": "ωB97M-V without its VV10 term, in PySCF, with all electrons in x2c-TZVPPall and diffuse functions. The polarisability is the electronic part alone, from the dipole in small static fields."}, "checks_against_measurements": ["On 13 measured peak cross sections of main-group molecules (etchants, CO2 and halides of Si, Ga, Ge and Sn), BEB on Hartree–Fock's levels is off by a mean of 1.54 Å² (20.6%), and it misses the limits that were set beforehand (20% in values, 50% in their differences, and 85% of those with the right sign). Its mean signed error is -9.8%, and its largest is 3.71 Å². Its differences between related molecules are 38% off, and 10 of the 11 that are clearly not zero have the right sign. On those 13, BEB on G₀W₀'s levels is off by 22.7%, and misses the limits too. On 7 more (alcohols, oxides of nitrogen and C2H2), which are too few to judge, the two are off by 12.5% and 20.6%, or 16.1% and 19.5% with a rough value for SiMe4.", "The rates, and the cross sections away from the peak, aren't checked.", "On 240 measured photoelectron bands up to 20 eV, of 50 small closed-shell molecules with no metal (matched in order), G₀W₀ is off by a mean of 0.24 eV (1.6%) and at most 1.0 eV, which passes the limit of 3% that was set beforehand. On 58 measured first bands of closed shells, many with heavy atoms, G₀W₀ is off by a mean of 0.15 eV (1.3%) and at most 0.5 eV, which passes the limit of 3% that was set beforehand. Radicals' aren't checked.", "On 16 measured polarisabilities (of hydrides, halides, three metallocenes and OsO4), ωB97M-V is off by a mean of 0.31 Å³ (3.6%), which passes the limit of 6% that was set beforehand, as do its trends. It had no case like this one, so this counts as unchecked."], "vertical_ionisation_energy_eV": {"ωB97M-V": 8.07, "PBE0-D3(BJ)": 8.13, "r²SCAN-D4": 8.05, "B2GP-PLYP-D3(BJ)": 8.01, "CCSD(T)": 8.05}, "Hartree–Fock_orbitals_[binding_eV,kinetic_eV,electrons]": [[9.5, 28.1, 1, "moved to the ionisation energy"], [10.7, 15.0, 3], [11.5, 20.9, 1], [12.7, 24.5, 2], [12.9, 24.8, 3], [13.7, 24.2, 1], [14.6, 21.0, 1], [16.1, 21.3, 1], [16.5, 22.4, 1], [17.0, 26.2, 2], [17.3, 27.7, 1], [20.6, 28.1, 1], [22.0, 27.2, 1], [25.9, 13.9, 1], [26.3, 16.8, 1], [30.7, 16.5, 2], [32.9, 18.8, 1], [33.7, 21.6, 1], [309.9, 436.2, 2]], "BEB_cross_section_Å²": {"10 eV": 0.235, "12 eV": 0.819, "15 eV": 2.48, "20 eV": 5.48, "30 eV": 9.41, "50 eV": 12.3, "70 eV": 12.7, "100 eV": 12.0, "200 eV": 9.13, "500 eV": 5.17, "1000 eV": 3.09}, "its_peak": {"eV": 66, "Å²": 12.7}, "BEB_rate_coefficient_for_Maxwellian_electrons_m³_per_s": {"kT = 2 eV": {"value": 4.8e-16, "with_the_methods'_highest_and_lowest_ionisation_energies": [4.7e-16, 4.9e-16]}, "kT = 3 eV": {"value": 3.4e-15, "with_the_methods'_highest_and_lowest_ionisation_energies": [3.4e-15, 3.4e-15]}, "kT = 5 eV": {"value": 2e-14, "with_the_methods'_highest_and_lowest_ionisation_energies": [2e-14, 2e-14]}, "kT = 10 eV": {"value": 9.7e-14, "with_the_methods'_highest_and_lowest_ionisation_energies": [9.7e-14, 9.7e-14]}}, "on_G₀W₀'s_levels": {"G₀W₀_levels_[binding_eV,kinetic_eV,electrons,make-up]": [[8.4, 32.9, 1, "40% C 2p, 29% Cl 3p"], [10.3, 15.9, 3, "86% I 5p"], [10.9, 17.8, 1, "70% I 5p, 24% Cl 3p"], [12.1, 24.7, 4, "83% Cl 3p"], [12.3, 23.9, 1, "93% Cl 3p"], [12.7, 24.3, 1, "98% Cl 3p"], [14.0, 21.3, 1, "67% Cl 3p, 26% C 2p"], [15.0, 22.9, 2, "43% Cl 3p, 34% C 2p"], [15.4, 22.8, 1, "36% Cl 3p, 27% C 2p"], [16.1, 27.6, 2, "62% Cl 3p, 24% C 2p"], [18.9, 29.2, 1, "37% Cl 3p, 24% Cl 3s"], [19.5, 29.4, 1, "32% Cl 3p, 24% Cl 3s"], [22.7, 14.4, 2, "64% I 5s"], [26.1, 16.7, 2, "77% Cl 3s, 22% C 2p"], [28.3, 20.5, 2, "57% Cl 3s, 29% C 2s"], [283.7, 435.8, 2, "100% C 1s", "DFT's"]], "BEB_cross_section_Å²": {"10 eV": 0.166, "12 eV": 0.881, "15 eV": 2.89, "20 eV": 6.28, "30 eV": 10.6, "50 eV": 13.7, "70 eV": 14.0, "100 eV": 13.1, "200 eV": 9.92, "500 eV": 5.59, "1000 eV": 3.33}, "its_peak": {"eV": 64, "Å²": 14.0}, "BEB_rate_coefficient_for_Maxwellian_electrons_m³_per_s": {"kT = 2 eV": 5.1e-16, "kT = 3 eV": 3.8e-15, "kT = 5 eV": 2.3e-14, "kT = 10 eV": 1.1e-13}, "agreement": "Its first level, at 8.36 eV, is 3% above ωB97M-V's vertical ionisation energy without its spin–orbit shift. Its peak is 10% above that on Hartree–Fock's levels, and its rate at kT = 3 eV is 12% above theirs."}, "in_ωB97M-V": {"dipole_moment_D": 0.48, "mean_polarisability_Å³": 11.3}, "atoms_in_ωB97X-D3(BJ)_Å": "C 0.000 0.000 0.000; Cl -0.314 0.976 -1.353; Cl -1.121 0.059 1.273; I 1.944 -0.495 0.427", "run_times": ["ωB97X-D3(BJ) relaxations of a neutral species, with its vibrations, and its single points in four functionals and with spin–orbit coupling, and its ions at that structure, its Hartree–Fock orbitals and its dipole in small fields, in PySCF (4 atoms): 330 s on 4 vCPUs (AMD EPYC).", "ωB97X-D3(BJ) single points of a neutral and its cation, with the neutral's Hartree–Fock orbitals and G0W0 levels, in PySCF (4 atoms): 48 s on 4 vCPUs (AMD EPYC)."]}